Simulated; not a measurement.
{"formula": "La2Rh3IrGe4", "space_group": "P-4m2", "property": "orbital make-up of the electronic states", "method": {"name": "r²SCAN, with Löwdin's projections of the states", "program": "our DFT code", "known_error": "In our tests on 61 crystals, our DFT code and VASP agreed within 0.05 eV on a centre and 1 point on a share nine times in ten, but another choice of orbitals often changes a share by 10 to 60% of itself, and typically moves a centre by 0.1 eV, or by 0.3 for an early metal's d and 0.7 for a metal's p."}, "notes": ["Our DFT code projects the states on free atoms' orbitals, made orthogonal by Löwdin's method, and our own script averages over energy, so counts and shares are approximate.", "A shell's centre is the mean energy of the middle 80% of its filled states, over all its element's atoms, and its marks are the means around their 10% and 90% points. Its count includes its share of the bonds, so a formally empty shell has one too.", "Energies are from the Fermi level, and states are counted down to −12 eV, or −17 for La 5d, Ge 4s and Ge 4p. A shell may have gaps between its marks, so its centre is a mean and needn't be a level. Weight in a distant band can pull a mark far out, and the centre too.", "Densities of states are of both spins, and are converged to about 5%, except beside narrow peaks and in dips. Those at the Fermi level are averaged over about 0.1 eV, so beside a steep edge they take in its tail.", "The rest of the states lies in shells that aren't named, such as most elements' outer s, or in no orbital, as between the atoms. Most metals' empty p shells aren't projected on, so their neighbours' counts and shares take in part of that weight.", "The d shell of La is wide enough to take in part of the neighbours' states, so its weight in the filled states and at the Fermi level can be too high.", "The f shell of La is empty in the free atom, so its count is mixed in from other states, and its weight in the filled states and at the Fermi level depends much on the projection.", "These states are calculated without spin–orbit coupling, which would split Ir 5d."], "values": {"filled_shells": {"La 5d": {"electrons_per_atom": 2.1, "centre_eV": -2.91, "lower_mark_eV": -8.2, "upper_mark_eV": -0.4}, "La 4f": {"electrons_per_atom": 0.2, "centre_eV": -2.17, "lower_mark_eV": -5.6, "upper_mark_eV": -0.2}, "Rh 4d": {"electrons_per_atom": 8.3, "centre_eV": -3.12, "lower_mark_eV": -5.1, "upper_mark_eV": -1.5}, "Ir 5d": {"electrons_per_atom": 8.0, "centre_eV": -3.36, "lower_mark_eV": -5.5, "upper_mark_eV": -1.6}, "Ge 4s": {"electrons_per_atom": 1.3, "centre_eV": -9.52, "lower_mark_eV": -10.6, "upper_mark_eV": -4.8}, "Ge 4p": {"electrons_per_atom": 2.7, "centre_eV": -3.79, "lower_mark_eV": -6.0, "upper_mark_eV": -1.1}}, "states_at_the_fermi_level_per_eV_per_atom": 0.48, "mean_states_per_eV_per_atom_in_ranges_from_the_fermi_level": {"−1.5 to 0 eV": 0.44, "−0.3 to 0 eV": 0.37, "0 to 0.3 eV": 0.55, "0 to 1.5 eV": 0.57}, "shares_at_the_fermi_level_percent": {"La 5d": 29, "Rh 4d": 29, "Ge 4p": 21, "Ir 5d": 7, "La 4f": 4, "Ge 4s": 3, "the rest": 7}, "states_at_the_fermi_level_per_eV_per_atom_of_its_element": {"La 5d": 0.69, "La 4f": 0.096, "Rh 4d": 0.46, "Ir 5d": 0.35, "Ge 4s": 0.034, "Ge 4p": 0.24}}, "structure": {"cell": {"a": 4.191, "c": 10.647}, "sites": [["La", "2g", 0, 0.5, 0.2512], ["Rh", "1a", 0, 0, 0], ["Rh", "1b", 0.5, 0.5, 0], ["Rh", "1c", 0.5, 0.5, 0.5], ["Ir", "1d", 0, 0, 0.5], ["Ge", "2g", 0, 0.5, 0.6226], ["Ge", "2g", 0, 0.5, 0.879]], "relaxed_in": "r²SCAN", "starting_structure": "a calculated one from the Materials Project"}, "ground_state": {"method": "r²SCAN", "program": "our DFT code", "energy_above_hull_meV_per_atom": 0, "magnetic_order": "none"}, "notes_on_the_results": {"notes": ["Within 1.5 eV of the Fermi level the density of states, per eV and atom and averaged over about 0.1 eV, is highest (1.03) at +0.50 eV. It stays above half of that from +0.03 to +0.97 eV. Within 1.5 eV of the Fermi level it is lowest (0.27) at +1.45 eV."]}, "run_times": {"this_property": ["Our DFT code, r²SCAN single point with density of states (10 atoms, 324 k-points, 1,792-point k-mesh for the density of states): 39 s on 16 vCPUs (AMD EPYC)."]}}